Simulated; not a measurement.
{"formula": "C18H6Ca3O12", "space_group": "R-3", "property": "electronic permittivity and Born charges", "method": {"name": "HSE06 perturbation theory, with the ions held, on the structure from r²SCAN+rVV10", "program": "dft", "known_error": "In our tests of HSE06 on 19 crystals without moments, the electronic permittivity was typically 2% from the measured one, and at worst 35% too low, but no tested crystal was molecular or hydrogen-bonded."}, "notes": ["The indices and the reflectance, at normal incidence, hold well below the gap and above the vibrations, and the polarisability is by Clausius and Mossotti's relation. A single permittivity is a mean over directions, and the single index and the reflectance follow from the mean electronic permittivity. The principal indices are listed lowest first, and the birefringence is their spread.", "Tensors have x along a and y in the plane of a and b, and a Born tensor is that of the atom at its site's listed position, with a row for each direction of the field. An element's sites are numbered in the structure's order.", "The structure's stability wasn't tested in HSE06.", "The remaining notes are on the crystal's structure and ground state.", "The gap in r²SCAN+rVV10 is typically 20 to 30% too narrow, by our tests."], "structure": {"cell": {"a": 8.981, "c": 18.837}, "sites": [["Ca", "3a", 0, 0, 0], ["Ca", "6c", 0, 0, 0.1757], ["H", "18f", 0.0162, 0.2832, 0.4117], ["C", "18f", 0.0037, 0.3559, 0.2471], ["C", "18f", 0.009, 0.1591, 0.409], ["C", "18f", 0.0091, 0.1597, 0.5906], ["O", "18f", 0.0005, 0.2182, 0.234], ["O", "18f", 0.0367, 0.8338, 0.0832]], "relaxed_in": "r²SCAN+rVV10", "starting_structure": "a measured one from the Crystallography Open Database"}, "values": {"electronic_permittivity": 2.81, "refractive_index": 1.68, "principal_refractive_indices": [1.441, 1.781, 1.781], "birefringence": 0.339, "reflectance_below_the_gap": 0.064, "electronic_polarisability_Å3_per_formula_unit": 39.3, "electronic_permittivity_tensor": [[3.17, 0, 0], [0, 3.17, 0], [0, 0, 2.08]], "born_charges_e": [{"site": "Ca1", "mean": 2.85, "tensor": [[2.91, -0.03, 0], [0.03, 2.91, 0], [0, 0, 2.72]]}, {"site": "Ca2", "mean": 2.83, "tensor": [[3.06, 0.12, 0], [-0.12, 3.06, 0], [0, 0, 2.37]]}, {"site": "H", "mean": 0.16, "tensor": [[0.18, 0.04, 0.02], [0.05, 0.12, -0.03], [0, 0, 0.17]]}, {"site": "C1", "mean": 2.11, "tensor": [[2.98, 0.05, -0.11], [0.15, 2.91, 0.36], [-0.22, 0.31, 0.44]]}, {"site": "C2", "mean": 0.1, "tensor": [[0.22, 0.14, -0.02], [0.11, 0.08, -0.05], [0.03, -0.03, -0.01]]}, {"site": "C3", "mean": -0.46, "tensor": [[-0.55, 0.11, -0.01], [0.11, -0.76, 0], [-0.03, 0.02, -0.08]]}, {"site": "O1", "mean": -1.59, "tensor": [[-1.31, 0.6, 0.22], [0.49, -2.67, -0.48], [0.19, -0.38, -0.8]]}, {"site": "O2", "mean": -1.73, "tensor": [[-1.84, 0.9, -0.02], [0.98, -2.37, 0.12], [-0.08, 0.19, -0.97]]}]}, "ground_state": {"method": "r²SCAN+rVV10", "program": "dft", "energy_above_hull_meV_per_atom": 171, "magnetic_order": "none"}, "run_times": {"this_property": ["HSE06 single point (39 atoms, 9 k-points): 19 s on 16 vCPUs (Intel Xeon).", "HSE06 DFPT permittivity and Born charges with their ground state (39 atoms, 9 k-points, further k-points of its own for the field's response): 2.6 min on 16 vCPUs (Intel Xeon).", "Together these used 47 vCPU-minutes."]}}